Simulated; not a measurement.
{"formula": "Ag2SiSe3", "space_group": "Cmc2_1", "property": "Seebeck coefficient against doping and temperature", "of": {"carriers": "holes"}, "method": {"name": "Boltzmann equation at a constant relaxation time, on r²SCAN's bands with spin–orbit coupling and without rVV10", "program": "The DFT code and BoltzTraP2 26.3.1", "known_error": "In our tests on 18 doped crystals with gaps under 1 eV in r²SCAN, it missed 76 measured coefficients by 24 μV/K in the median, and nine in ten by under 100."}, "notes": ["BoltzTraP2 interpolated the bands from 214 k-points that symmetry leaves distinct, and misses further points near the edges by about 1 meV.", "Each mass is that of one parabolic band with as many holes and the same conductivity or Seebeck coefficient. Those are of the holes alone, and count the undoped crystal's own among them.", "The values without an axis are for grains of all orientations side by side.", "While one sign of carrier conducts, the coefficient depends on how the relaxation time changes with energy, and not on its length. The second set of values has scattering in proportion to the density of states, which in doped crystals missed measurements by more, nearly always falling short, and sometimes had the wrong sign.", "Doping only moves the Fermi level in the static crystal's bands, which is crude at 10²¹ per cm³. Phonon drag and polarons are left out, and whether the crystal can be so doped or so heated isn't calculated.", "The remaining notes are on the crystal's structure and ground state.", "r²SCAN+rVV10 puts Cu's and Ag's filled d levels too high, so such a compound's gap is typically 0.6 to 1.1 eV too narrow, and can close."], "caution": "Some of these results are doubtful; see the notes after them.", "structure": {"cell": {"a": 11.922, "b": 7.333, "c": 6.635}, "sites": [["Ag", "8b", 0.1435, 0.1347, 0], ["Si", "4a", 0, 0.3433, 0.4625], ["Se", "4a", 0, 0.3645, 0.8232], ["Se", "8b", 0.1601, 0.2025, 0.3851]], "relaxed_in": "r²SCAN+rVV10", "starting_structure": "a calculated one, made by putting other elements into a structure from the Materials Project or the Crystallography Open Database and relaxing it with the learned potential PET-OMat"}, "values": {"net_doping_per_cm3": [1e+18, 1e+19, 1e+20, 1e+21], "seebeck_coefficient_microvolt_per_K": {"300 K": [512, 315, 133, 42], "600 K": [597, 399, 208, 83], "900 K": [579, 459, 268, 119]}, "seebeck_coefficient_with_scattering_by_density_of_states_microvolt_per_K": {"300 K": [467, 273, 104, -26], "600 K": [550, 353, 163, -6], "900 K": [-36, 385, 202, 24]}, "seebeck_coefficient_by_axis_microvolt_per_K": {"a": {"300 K": [507, 311, 128, 31], "600 K": [587, 390, 198, 65], "900 K": [612, 444, 250, 97]}, "b": {"300 K": [534, 338, 156, 46], "600 K": [627, 429, 236, 95], "900 K": [564, 490, 296, 137]}, "c": {"300 K": [514, 317, 136, 65], "600 K": [607, 410, 221, 115], "900 K": [503, 483, 294, 150]}}, "conductivity_over_relaxation_time_1e18_per_ohm_m_s": {"300 K": [0.034, 0.34, 3.3, 26], "600 K": [0.032, 0.32, 3.1, 24], "900 K": [0.03, 0.28, 2.8, 21]}, "conductivity_over_relaxation_time_by_axis_1e18_per_ohm_m_s": {"a": {"300 K": [0.071, 0.71, 6.8, 43], "600 K": [0.064, 0.64, 6.1, 40], "900 K": [0.055, 0.53, 5.1, 34]}, "b": {"300 K": [0.012, 0.12, 1.3, 17], "600 K": [0.014, 0.14, 1.5, 15], "900 K": [0.016, 0.14, 1.4, 13]}, "c": {"300 K": [0.019, 0.19, 1.8, 17], "600 K": [0.018, 0.18, 1.8, 17], "900 K": [0.02, 0.18, 1.7, 16]}}, "undoped_seebeck_coefficient_microvolt_per_K": {"600 K": -524, "900 K": -354}, "undoped_seebeck_coefficient_with_scattering_by_density_of_states_microvolt_per_K": {"600 K": -781, "900 K": -522}, "undoped_seebeck_coefficient_by_axis_microvolt_per_K": {"a": {"600 K": -134, "900 K": -82}, "b": {"600 K": -665, "900 K": -435}, "c": {"600 K": -719, "900 K": -491}}, "undoped_conductivity_over_relaxation_time_1e18_per_ohm_m_s": {"600 K": 0.0005, "900 K": 0.018}, "undoped_conductivity_over_relaxation_time_by_axis_1e18_per_ohm_m_s": {"a": {"600 K": 0.00046, "900 K": 0.016}, "b": {"600 K": 0.00037, "900 K": 0.014}, "c": {"600 K": 0.00066, "900 K": 0.024}}, "undoped_carriers_of_each_sign_per_cm3": {"600 K": 2700000000000000.0, "900 K": 1.1e+17}, "fermi_level_below_the_valence_band_top_eV": {"300 K": [-0.09, -0.03, 0.06, 0.29], "600 K": [-0.23, -0.11, 0.02, 0.26], "900 K": [-0.4, -0.22, -0.03, 0.22]}, "conductivity_mass_in_electron_masses": {"300 K": [0.83, 0.83, 0.85, 1.1], "600 K": [0.88, 0.88, 0.9, 1.2], "900 K": [0.99, 1.0, 1.0, 1.3]}, "seebeck_mass_in_electron_masses": {"300 K": [1.2, 1.1, 1.1, 1.4], "600 K": [1.1, 1.1, 1.1, 1.5], "900 K": [1.2, 1.2, 1.2, 1.5]}, "highest_power_factor_over_relaxation_time_1e10_W_per_m_K2_s": {"300 K": 5.9, "600 K": 17, "900 K": 30}, "doping_at_that_power_factor_per_cm3": {"300 K": 8e+19, "600 K": 1e+21, "900 K": 1e+21}, "seebeck_coefficient_at_that_power_factor_microvolt_per_K": {"300 K": 147, "600 K": 83, "900 K": 119}, "with_a_coefficient_of_at_least_100_microvolt_per_K": {"highest_power_factor_over_relaxation_time_1e10_W_per_m_K2_s": {"600 K": 15}, "doping_at_that_power_factor_per_cm3": {"600 K": 3e+20}, "seebeck_coefficient_at_that_power_factor_microvolt_per_K": {"600 K": 136}}, "gap_of_these_bands_eV": 0.93}, "ground_state": {"method": "r²SCAN+rVV10", "program": "dft", "energy_above_hull_meV_per_atom": 40, "magnetic_order": "none"}, "notes_on_the_results": {"notes": ["The undoped crystal's own electrons and holes change the coefficient by 10 μV/K or more up to 10¹⁸ per cm³ at 900 K, and the second set's often at heavier doping and lower temperature too. Those values hang on the gap, and on giving electrons and holes the same relaxation time. r²SCAN usually makes a gap too narrow. HSE06 gives these bands a gap of 1.47 eV.", "The bands have a gap of 0.93 eV, against a gap of 0.95 eV without spin–orbit coupling.", "Within 0.3 eV of their top, the valence bands have maxima at the zone-boundary point k = (1, 0, 0) (one valley) and at a point near k = (1, 0.03, 0.2) (2 valleys, 0.29 eV lower). Here k is in the reciprocal axes of the conventional cell. Valleys with a barrier of under 15 meV between them count as one.", "The undoped values hang on the gap, and the coefficient above all on the assumption that electrons and holes have the same relaxation time. At 600 K they hold only for a perfect crystal, since a real one's defects can outnumber so few carriers. At 300 K the gap is too wide for the sums to give them.", "The highest power factor is sought among the dopings of 10¹⁷ to 10²¹ per cm³ that give the coefficient the carriers' own sign, and leave the Fermi level within 0.5 eV of the gap. At 600 and 900 K it is still rising at one of those limits. At 600 K its coefficient is under 100 μV/K in size, so the carriers' own conduction of heat would leave a poor thermoelectric.", "The remaining notes are on the crystal's structure and ground state.", "Another structure of this formula, one built by analogy with a form of Ag₂SiS₃, in space group P2_1/c, lies 18 meV per atom below the crystal."]}, "run_times": {"this_property": ["r²SCAN single point, 2 runs (12 atoms): 15 s (36 k-points) and 65 s (150 k-points) on 4 vCPUs (AMD EPYC).", "r²SCAN single point with band energies (12 atoms, 96 k-points, bands at 93 k-points): 32 s on 16 vCPUs (AMD EPYC).", "r²SCAN single point with band energies (12 atoms, 96 k-points, bands at 8 k-points): 27 s on 4 vCPUs (AMD EPYC).", "r²SCAN+SOC single point with band energies, 4 runs (12 atoms, 72 k-points): from 22 s (bands at 18 k-points) to 87 s (bands at 108 k-points) on 16 vCPUs (AMD EPYC), summing to 3.4 min.", "BoltzTraP2, band interpolation and Boltzmann transport (12 atoms, 14 bands, 214 irreducible k-points): 13 s on 4 vCPUs (AMD EPYC).", "BoltzTraP2, band interpolation and search for valleys (12 atoms, 14 bands, 214 irreducible k-points): 8 s on 4 vCPUs (AMD EPYC).", "Together these used 72 vCPU-minutes."]}}